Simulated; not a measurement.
{"formula": "Te", "space_group": "P3_121", "property": "a dopant's or impurity's charge states, levels and formation energy", "of": {"defect": "Se on Te's site"}, "series": ["Guests on Te's site in Te (P3_121)", "Se on Te's site in different crystals"], "results": {"r²SCAN+rVV10": {"method": {"name": "r²SCAN+rVV10 supercell at one k-point, searched from several starting structures in PBEsol, corrected for its size, and set against HSE06's band edges, with the energies of the states that are stable or nearly so from a larger supercell of 117 atoms at four k-points", "program": "VASP 6.6.1 for the supercells and the alignment of the band edges, and our DFT code for the host's permittivities, gap in HSE06 and competing phases, with our own scripts for the search, the relaxations and the size correction", "known_error": "As it's run here, against 16 measured levels of s and p elements on a site (12 in Si or Ge), this method was 0.09 eV off on average, or 7% of the gap (34% at worst), where guessing mid-gap is 31% off. That passed our mark. It gave no value for 2 more. For impurities of all sorts it missed our pass mark in Ge, since it lacked over a fifth of the levels and it often mistook the change from one guest to another: 29 levels were 24% of the gap off on average, and mostly too high. The tests of the method as it's run here weren't blind: the calculation, and our rules for which values count, were refined after results on those cases had been seen, though nothing was fitted to them. Formation energies were checked only for 8 interstitial 3d metals in Si, and were 0.43 eV (16%) from measured ones on average, and mostly too low.", "formation_energies": "They are VASP's, all shifted by under 0.01 eV, which is our DFT code's difference from it on single points at a charge of 0, each with its own elements. That is because VASP's PAW files here are lighter."}, "values": {"host_band_gap_in_HSE06_eV": 0.61, "stable_charges": [0], "transition_levels": [], "formation_energy_with_fermi_level_at_valence_band_top_eV": {"0": 0.07}, "formation_energy_with_fermi_level_in_mid_gap_eV": 0.07, "growth_for_these_energies": {"favours_the_defect": "most", "chemical_potentials_from_elements_at_0_K_eV": {"Se": -0.06, "Te": 0.0}, "in_equilibrium_with": ["solid Te₂Se from our own calculations"]}}, "bader_charges": {"method": "Bader's partition of r²SCAN+rVV10's density in our DFT code, on VASP's structures and spins, in units of e. They are usually much smaller than formal charges.", "by_the_cell's_charge": {"0": {"guest": -0.34, "atom_that_it_replaces": 0.02, "nearest_neighbours": [{"element": "Te", "count": 2, "mean_charge": 0.14, "in_the_perfect_crystal": -0.01}]}}}, "second_code": {"method": "Our DFT code repeated the stable states in r²SCAN+rVV10 as single points on VASP's structures and spins, with its own PAW files and its own energies of the elements. It then searched each for a lower electronic state, with the spin free and the atoms held. The structures, the band edges, any change in a larger supercell and any hydrogen-like estimate are taken from the first calculation, so those aren't checked.", "formation_energy_from_the_elements_in_mid_gap": {"VASP_eV": 0.01, "dft_eV": 0.01}, "search_by_charge": {"0": "It found no state more than 0.05 eV lower."}}}, "HSE06": {"method": {"name": "HSE06 supercell at one k-point, with the atoms relaxed from where r²SCAN+rVV10 left them after a search in PBEsol, and corrected for its size, with r²SCAN+rVV10's changes of energy in a larger supercell of 117 atoms at four k-points", "program": "Our DFT code, after the semilocal runs in VASP 6.6.1, with our own scripts for the search, the relaxations and the size correction", "known_error": "As it's run here, against 18 measured levels of s and p elements on a site (13 in Si or Ge), this method was 0.08 eV off on average, or 9% of the gap (36% at worst), and mostly too high, where guessing mid-gap is 32% off. That passed our mark. For impurities of all sorts it missed our pass mark in Ge, since it lacked over a fifth of the levels and it often mistook the change from one guest to another: 30 levels were 24% of the gap off on average, and mostly too high. The tests of the method as it's run here weren't blind: the calculation, and our rules for which values count, were refined after results on those cases had been seen, though nothing was fitted to them."}, "values": {"host_band_gap_eV": 0.61, "stable_charges": [0], "transition_levels": []}}, "DD-RSH-CAM": {"method": {"name": "DD-RSH-CAM supercell at one k-point, with the atoms relaxed from where r²SCAN+rVV10 left them after a search in PBEsol, and corrected for its size, with r²SCAN+rVV10's changes of energy in a larger supercell of 117 atoms at four k-points", "program": "Our DFT code, after the semilocal runs in VASP 6.6.1, with our own scripts for the search, the relaxations and the size correction", "known_error": "As it's run here, against 16 measured levels of s and p elements on a site (13 in Si or Ge), this method was 0.10 eV off on average, or 10% of the gap (42% at worst), and mostly too high, where guessing mid-gap is 31% off. That passed our mark. It gave no value for 2 more. For impurities of all sorts it missed our pass mark in Ge, since it lacked over a fifth of the levels and it often mistook the change from one guest to another: 30 levels were 23% of the gap off on average, and mostly too high. The tests of the method as it's run here weren't blind: the calculation, and our rules for which values count, were refined after results on those cases had been seen, though nothing was fitted to them."}, "values": {"host_band_gap_eV": 0.41, "stable_charges": [0], "transition_levels": []}}}, "formation_energy_from_the_elements_in_mid_gap": {"about": "The guest comes from its element at 0 K, and any atom that it replaces returns to its own, so no compound limits their chemical potentials. The Fermi level is in the middle of HSE06's gap, and each method has its own lowest charge there. The elements have r²SCAN's structures and magnetic orders in each method, but for weak moments and moves worth under 0.05 eV, and any change that r²SCAN found in a larger supercell is added in each. Unless it's noted otherwise, the r²SCAN and rev-vdW-DF2 values are VASP's, shifted by our DFT code's difference from it on single points in r²SCAN. The HSE06 value comes from the same code and supercells as its levels, with no dispersion forces. The rev-vdW-DF2 value comes from single points in VASP on r²SCAN's structures and spins, at each charge within 0.5 eV of the lowest in r²SCAN. HSE06's and rev-vdW-DF2's formation energies haven't been checked against measurements.", "r²SCAN+rVV10": {"program": "VASP, shifted towards our DFT code", "charge": 0, "energy_eV": 0.01}, "HSE06": {"program": "our DFT code", "charge": 0, "energy_eV": 0.04, "by_charge_with_fermi_level_at_valence_band_top_eV": {"0": 0.04}}, "rev-vdW-DF2": {"program": "VASP, shifted towards our DFT code", "charge": 0, "energy_eV": 0.04}, "agreement": {"on_the_sign": "too near zero to tell", "spread_eV": 0.03}}, "explaining_quantities": {"about": "These are for the first supercell, and the charges that came out stable, except those whose energy is only an estimate. Each functional relaxes from the last one's structure, and stops once it's predicted to gain under 8 meV more (16 in r²SCAN, after its first step), so distances may be a few hundredths of an Å off its own minimum, or still the last one's. One k-point can split bonds that should be equal, by as much as 6% for a soft centre in a narrow gap, and so a splitting of that size doesn't show a real distortion. A guest's move off its site may be false too. Orbitals are Kohn–Sham ones at the supercell's one k-point, which misses the band edges, and count from that functional's own valence-band top with no correction for the cell's charge, so they aren't transition levels. The nearest atoms needn't all be bonded.", "host_band_edges_on_r²SCAN+rVV10's_structure_with_the_mean_potentials_aligned": {"r²SCAN+rVV10": {"valence_band_top_eV": 0.0, "conduction_band_bottom_eV": 0.29}, "HSE06": {"valence_band_top_eV": -0.22, "conduction_band_bottom_eV": 0.39}}, "host_static_permittivity_in_r²SCAN_principal_values": [36.9, 36.9, 52.2], "r²SCAN+rVV10": {"moments_and_shares": "within VASP's atomic spheres", "nearest_atoms_of_the_replaced_atom_Å": {"Te": [2.82, 2.87, 3.46, 3.48, 3.5, 3.5]}, "by_charge": {"0": {"no_atom_moved_in_this_functional": true, "nearest_atoms_Å": {"Te": [2.6, 2.66, 3.53, 3.55, 3.66, 3.66]}, "guest_off_its_site_Å": 0.23, "largest_move_of_a_host_atom_Å": 0.09, "the_cell's_moment_μB": 0, "highest_filled_orbital": {"eV": -0.33, "percent_on_the_guest": 1}, "lowest_empty_orbital": {"eV": 0.68, "percent_on_the_guest": 3}}}}, "HSE06": {"moments_and_shares": "Hirshfeld's and Voronoi's, in our DFT code", "nearest_atoms_of_the_replaced_atom_Å": {"Te": [2.79, 2.83]}, "by_charge": {"0": {"nearest_atoms_Å": {"Te": [2.59, 2.63]}, "guest_off_its_site_Å": 0.2, "largest_move_of_a_host_atom_Å": 0.09, "the_cell's_moment_μB": 0, "highest_filled_orbital": {"eV": -0.35, "percent_on_the_guest": 1}, "lowest_empty_orbital": {"eV": 1.15, "percent_on_the_guest": 4}}}}, "DD-RSH-CAM": {"moments_and_shares": "Hirshfeld's and Voronoi's, in our DFT code", "nearest_atoms_of_the_replaced_atom_Å": {"Te": [2.81, 2.86, 3.47, 3.49, 3.51, 3.51]}, "by_charge": {"0": {"no_atom_moved_in_this_functional": true, "nearest_atoms_Å": {"Te": [2.59, 2.65, 3.54, 3.56, 3.67, 3.67]}, "guest_off_its_site_Å": 0.23, "largest_move_of_a_host_atom_Å": 0.09, "the_cell's_moment_μB": 0, "highest_filled_orbital": {"eV": -0.34, "percent_on_the_guest": 1}, "lowest_empty_orbital": {"eV": 0.86, "percent_on_the_guest": 3}}}}}, "structure": {"host": {"relaxed_in": "r²SCAN+rVV10", "relaxed_by": "our DFT code", "cell": {"a": 4.472, "c": 5.946}, "sites": [["Te", "3a", 0.2642, 0, "1/3"]], "starting_structure": "a measured one from the Crystallography Open Database"}, "defect_in_r²SCAN+rVV10": {"supercell_vectors_Å": [[-13.417, 0.0, 0.0], [-6.708, -11.619, 0.0], [-6.708, 3.873, 11.891]], "the_16_nearest_atoms_from_the_guest_by_charge_Å": {"0": [["Te", -1.51, 0.98, 1.87], ["Te", -1.53, -1.04, -1.91], ["Te", 0.69, 2.83, -1.99], ["Te", 0.71, -2.88, 1.96], ["Te", 2.93, 1.03, 1.95], ["Te", 2.89, -1.07, -1.97], ["Te", -4.26, -0.01, -0.01], ["Te", -1.99, 3.86, -0.02], ["Te", -1.99, -3.88, 0.01], ["Te", -1.56, -1.09, 3.95], ["Te", -1.53, 1.03, -3.98], ["Te", 2.47, 3.87, -0.01], ["Te", 2.46, -3.88, 0.0], ["Te", 4.67, 0.0, 0.0], ["Te", 0.69, 2.79, 3.95], ["Te", 0.72, -2.86, -3.99]]}}}, "notes": {"on all the methods": ["Charges from +2 to −2 were calculated, in a supercell of 54 atoms whose images lie 13.4 Å apart. There, at one mean-value k-point, away from Γ, VASP relaxed 35 defect structures with PBEsol, and then, with r²SCAN+rVV10, the best at each charge that the defect held. A relaxation stops, often at its first step in the second functional, once it is predicted to gain under 4 meV more in the first or 8 meV in the second (16 after its first step), and that gain is counted. One that runs out of steps may have up to 50 meV left. The size correction (after Kumagai and Oba) uses a static permittivity of 37 to 52 by axis. Across a direct gap of only 0.37 eV that permittivity may be too large, and so the correction too small. It may also be unconverged. Of the structures in PBEsol, 16 began from random distortions, at charges of 0 and −1, and eleven of these came to no usable end. Where PBEsol left other forms near the best there, the lowest few were relaxed in r²SCAN+rVV10 too. That stage found no clearly lower state that is counted.", "Only the nearest neighbours are listed, so longer bonds may be left out.", "Every value leaves out spin–orbit coupling, which in r²SCAN+rVV10 narrows the host's gap by 0.18 eV (56%).", "The host was relaxed with its symmetry kept. On a coarser k-mesh that both codes took, VASP's gap with the supercell's PAW files differs from our DFT code's in HSE06 by −0.056 eV (−9.1%), and in DD-RSH-CAM by −0.037 eV (−9.0%). The conduction-band bottom is set by our DFT code's gap, so depths below it from VASP's cells would change by as much against VASP's own.", "DD-RSH-CAM's share of exact exchange comes from the electronic permittivity in r²SCAN, and wasn't made self-consistent. Fitted to the screening in the random-phase approximation on r²SCAN's bands, its inverse range is 1.17 Å⁻¹.", "Spin–orbit coupling closes the host's gap in r²SCAN, or nearly does, and may invert its bands, so that gap's change may understate how far the edges move.", "The search can still miss a lower structure. In 91 settled defects of a random sample, twelve further random starting structures at each charge that they held lowered the least energy at some Fermi level by over 0.1 eV in 11, in r²SCAN's first supercell. The median of those falls was 0.4 eV (17% of the gap), and the largest 1.9 eV. Counting unstable charges too, 27 of 424 states fell by over 0.1 eV. This record's values include no such further random structures.", "To scale any error here, 0.1 eV is 16% of this crystal's gap in HSE06. The tests and other runs of ours that the methods' notes cite mostly used earlier builds of the programs."], "on r²SCAN+rVV10": ["Aligned by the mean electrostatic potential, HSE06's valence-band top lies 0.22 eV below r²SCAN+rVV10's, and its conduction-band bottom 0.10 eV above r²SCAN+rVV10's, whose gap is 0.29 eV with the supercell's settings. Unless it is said below, a deep level stays put while those edges move, so its depth changes by that edge's shift.", "With r²SCAN+rVV10, VASP also relaxed the states that are stable or nearly so in a larger supercell, of 117 atoms whose images lie 17.2 Å apart, and corrected them likewise. That changed their energies by −0.05 eV at 0. In that cell they and the perfect crystal were last relaxed with four k-points in place of one, which by itself changed their energies by up to 0.01 eV. The results include those changes, while the structures are the first cell's. Any other charge takes the change of the nearest one that was repeated. Counting from the valence-band top, the first cell alone gave no level in the gap.", "The defect is neutral at every Fermi level, with no level in the gap. No negative state was found to be stable in the gap (though the crossing (0/−1) lies only 0.34 eV inside the conduction band).", "At a charge of 0, it has 2 Te at 2.60 to 2.66 Å, where Te had 2 Te at 2.85 Å.", "At a charge of −1, where it isn't stable, the last carriers may be the band's own, which only so small a cell holds near the defect.", "The chemical potentials rest on energies at 0 K in r²SCAN+rVV10, by our DFT code, of the elements, the host and any competing phases, each relaxed within its symmetry and searched for lower magnetic states in small cells. Those phases were picked from lists of known and predicted crystals by earlier calculations and learned potentials' estimates, so one may have been missed. Unmeasured cells that seem to be only the host with a little of the guest weren't counted.", "The potentials depend on a compound of which our lists have no measured structure. If it isn't really so stable, the defect would usually cost less."], "on HSE06": ["Our DFT code then relaxed the perfect cell and two of the defect's structures in HSE06, on the same lattice but without dispersion forces. The perfect cell's atoms moved by up to 0.03 Å, which gained 0.22 eV, and the defect's structures were given the same moves beforehand. The valence-band top and the gap of 0.61 eV are HSE06's by our DFT code for the crystal's own cell, whose atoms were relaxed likewise, but on a k-mesh and with its symmetry kept. That hardly changed the gap.", "At each structure's end our DFT code searched for a lower electronic state, with the net spin free. The atoms were held in that search, so it can miss a state that is lower only once they have moved. For the states that count it found none more than 0.03 eV lower.", "With r²SCAN+rVV10, VASP also relaxed the states that are stable or nearly so in a larger supercell, of 117 atoms whose images lie 17.2 Å apart, and corrected them likewise. That changed their energies by −0.05 eV at 0. In that cell they and the perfect crystal were last relaxed with four k-points in place of one, which by itself changed their energies by up to 0.01 eV. HSE06 wasn't run in that cell, and its energies at those charges are given the same changes. Any other charge takes the change of the nearest one that was repeated.", "The defect is neutral at every Fermi level, with no level found in the gap. No positive state was found to be stable in the gap. No negative state was found to be stable in the gap (though the crossing (0/−1) lies only 0.44 eV inside the conduction band).", "Counting from the valence-band top, the study from r²SCAN+rVV10's energies, in the same gap, has no level in the gap.", "At a charge of 0, it has 2 Te at 2.59 to 2.63 Å, where Te had 2 Te at 2.81 Å.", "The defect's own relaxation in HSE06 gained 0.01 eV at 0 and 0.04 eV at −1."], "on DD-RSH-CAM": ["Our DFT code then relaxed the perfect cell and two of the defect's structures in DD-RSH-CAM, on the same lattice but without dispersion forces. The perfect cell's atoms moved by up to 0.01 Å, which gained 0.02 eV, and the defect's structures were given the same moves beforehand. The valence-band top and the gap of 0.41 eV are DD-RSH-CAM's by our DFT code for the crystal's own cell, whose atoms were relaxed likewise, but on a k-mesh and with its symmetry kept. That hardly changed the gap. DD-RSH-CAM's share of exact exchange falls from 100% at short range to 3% at long range, which is the inverse of the crystal's electronic permittivity, and is half way between at 0.4 Å.", "At each structure's end our DFT code searched for a lower electronic state, with the net spin free. The atoms were held in that search, so it can miss a state that is lower only once they have moved. For the states that count it found none more than 0.03 eV lower.", "With r²SCAN+rVV10, VASP also relaxed the states that are stable or nearly so in a larger supercell, of 117 atoms whose images lie 17.2 Å apart, and corrected them likewise. That changed their energies by −0.05 eV at 0. In that cell they and the perfect crystal were last relaxed with four k-points in place of one, which by itself changed their energies by up to 0.01 eV. DD-RSH-CAM wasn't run in that cell, and its energies at those charges are given the same changes. Any other charge takes the change of the nearest one that was repeated.", "The defect is neutral at every Fermi level, with no level found in the gap. No positive state was found to be stable in the gap. No negative state was found to be stable in the gap (though the crossing (0/−1) lies only 0.37 eV inside the conduction band).", "Counting from the valence-band top, the study from r²SCAN+rVV10's energies, in HSE06's gap of 0.6 eV, has no level in the gap.", "At a charge of 0, it has 2 Te at 2.59 to 2.65 Å, where Te had 2 Te at 2.84 Å.", "The defect's own relaxation in DD-RSH-CAM gained 0.00 eV at 0 and 0.01 eV at −1."]}, "run_times": ["HSE06 single point, with a search for lower states, in our DFT code (54 atoms): 252 s on 8 vCPUs (AMD EPYC).", "HSE06 relaxation, with a search for lower states, in our DFT code, 3 runs (54 atoms): 160 to 1,068 s each on 8 vCPUs (AMD EPYC).", "HSE06 band edges of the host in our DFT code (3 atoms): 9 s on 16 vCPUs (AMD EPYC).", "HSE06 relaxation of the host's own cell in our DFT code (3 atoms): 12 s on 8 vCPUs (AMD EPYC).", "HSE06 band edges of the host in our DFT code (3 atoms): 63 s on 8 vCPUs (Intel Xeon).", "DD-RSH-CAM single point, with a search for lower states, in our DFT code (54 atoms): 243 s on 8 vCPUs (AMD EPYC).", "DD-RSH-CAM relaxation, with a search for lower states, in our DFT code, 3 runs (54 atoms): 185 to 727 s each on 8 vCPUs (AMD EPYC, Intel Xeon).", "DD-RSH-CAM band edges of the host in our DFT code (3 atoms): 8 s on 16 vCPUs (AMD EPYC).", "DD-RSH-CAM relaxation of the host's own cell in our DFT code (3 atoms): 31 s on 8 vCPUs (Intel Xeon).", "DD-RSH-CAM band edges of the host in our DFT code (3 atoms): 37 s on 8 vCPUs (AMD EPYC).", "HSE06 single point of a reference in our DFT code, 2 runs (3 atoms): 17 to 22 s each on 8 vCPUs (AMD EPYC).", "r²SCAN+rVV10 single point, with a search for lower states, in our DFT code, 2 runs (54 atoms): 63 to 99 s each on 8 vCPUs (AMD EPYC, Intel Xeon).", "r²SCAN+rVV10 single point of a reference in our DFT code, 2 runs (3 atoms): 3 to 18 s each on 8 vCPUs (AMD EPYC, Intel Xeon)."]}